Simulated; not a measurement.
{"formula": "HgPuBr6", "space_group": "C2/m", "property": "orbital make-up of the electronic states", "method": {"name": "r²SCAN+rVV10, with Löwdin's projections of the states", "program": "our DFT code", "known_error": "In our tests on 61 crystals, our DFT code and VASP agreed within 0.05 eV on a centre and 1 point on a share nine times in ten, but another choice of orbitals often changes a share by 10 to 60% of itself, and typically moves a centre by 0.1 eV, or by 0.3 for an early metal's d and 0.7 for a metal's p."}, "notes": ["Our DFT code projects the states on free atoms' orbitals, made orthogonal by Löwdin's method, and our own script averages over energy, so counts and shares are approximate.", "A shell's centre is the mean energy of the middle 80% of its filled states, over all its element's atoms, and its marks are the means around their 10% and 90% points. Its count includes its share of the bonds, so a formally empty shell has one too.", "In reality the 5f states of Pu are much changed by spin–orbit coupling and by correlation, which are left out, so their figures are only a rough guide.", "The shares of the highest filled and the lowest empty state are means over any states that are degenerate with them. Those within 0.3 eV can differ, since a flatter band nearby can outweigh that state.", "The rest of the states lies in shells that aren't named, such as most elements' outer s, or in no orbital, as between the atoms. Most metals' empty p shells aren't projected on, so their neighbours' counts and shares take in part of that weight.", "The d shell of Pu is wide enough to take in part of the neighbours' states, so its weight in the filled states can be too high.", "These states are calculated without spin–orbit coupling, which would split Br 4p and Hg 5d.", "The remaining notes are on the crystal's structure and ground state.", "A partly filled 5f shell has several states in r²SCAN, and a calculation can end in one that is up to 0.1 eV per atom above the lowest, with another gap and another ranking of the magnetic orders.", "r²SCAN puts the filled 5f levels of plutonium too high and the empty ones too low, so the real gap may be much wider than r²SCAN's, as it was by 1.5 to 2 eV in our tests of three dioxides.", "r²SCAN+rVV10 can choose the wrong magnetic order, or give one to a crystal that really has none."], "caution": "The crystal's structure or ground state is in some doubt; see the notes after the results.", "values": {"filled_shells": {"Hg 5d": {"electrons_per_atom": 10.0, "centre_eV": -5.86, "lower_mark_eV": -6.1, "upper_mark_eV": -4.8}, "Pu 6d": {"electrons_per_atom": 2.2, "centre_eV": null, "lower_mark_eV": null, "upper_mark_eV": -1.5}, "Pu 5f": {"electrons_per_atom": 5.0, "centre_eV": -1.29, "lower_mark_eV": -2.0, "upper_mark_eV": -0.4}, "Br 4p": {"electrons_per_atom": 5.3, "centre_eV": -1.63, "lower_mark_eV": -3.2, "upper_mark_eV": -0.5}}, "shares_within_0.3_eV_of_the_valence_band_top_percent": {"Br 4p": 74, "Pu 5f": 19, "Hg 5d": 6, "the rest": 1}, "shares_within_0.3_eV_of_the_conduction_band_bottom_percent": {"Pu 5f": 80, "Br 4p": 17, "the rest": 2}, "shares_of_the_highest_filled_state_percent": {"Br 4p": 90, "Hg 5d": 9}, "shares_of_the_lowest_empty_state_percent": {"Pu 5f": 92, "Br 4p": 6, "the rest": 2}, "other_spins_edge_below_the_valence_band_top_eV": 0.03, "other_spins_edge_above_the_conduction_band_bottom_eV": 1.2, "top_and_bottom_have_opposite_spins": false}, "structure": {"cell": {"a": 6.926, "b": 11.573, "c": 6.927, "beta": 110.44}, "sites": [["Hg", "2a", 0, 0, 0], ["Pu", "2d", 0, 0.5, 0.5], ["Br", "4i", 0.2618, 0, 0.7378], ["Br", "8j", 0.2454, 0.1679, 0.2455]], "relaxed_in": "r²SCAN+rVV10", "starting_structure": "a calculated one from the Alexandria database"}, "ground_state": {"method": "r²SCAN+rVV10", "program": "our DFT code", "energy_above_hull_meV_per_atom": 48, "magnetic_order": "ferromagnetic", "kind_of_order_is_decided_in_this_method": false}, "notes_on_the_results": {"notes": ["Part of Pu 6d lies far down, among the s bands, which pull its lower mark down to −14.1 eV, and can pull its centre too, which comes out at −4.70 eV, so neither is given as a value.", "Energies are from the valence-band top, and states are counted down to −12 eV, or −17 for Hg 5d, Pu 6d and Br 4p. A shell may have gaps between its marks, so its centre is a mean and needn't be a level. Weight in a distant band can pull a mark far out, and the centre too.", "The remaining notes are on the crystal's structure and ground state.", "The ground state's moments on plutonium are the spins alone, without the orbital moments that spin–orbit coupling brings. The real moments on plutonium, and their order, may be quite different, or they may vanish.", "The magnetic order is undecided, since the lowest states are too close to rank with confidence.", "The gap depends on the order: in r²SCAN+rVV10 and on the same k-points, another state, with opposed spins and no net moment, has a gap that is 0.07 eV wider."]}, "run_times": {"this_property": ["Our DFT code, r²SCAN+rVV10 single point with density of states (8 atoms, 5×5×5 k-mesh, 900-point k-mesh for the density of states, spin-polarised): 82 s on 16 vCPUs (Intel Xeon)."]}}